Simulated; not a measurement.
{"material": "rutile TiO₂, as a (110) film clamped to the lattice of RuO₂", "wanted": "its permittivity, soft modes and gap, as a capacitor's dielectric", "series": ["rutile TiO₂, as a (110) film strained towards the lattice of RuO₂: the share of the misfit changes", "rutile TiO₂, as a (hkl) film clamped to the lattice of RuO₂: the film's plane changes", "rutile TiO₂, as a (110) film clamped to the lattice of an electrode: the electrode changes"], "method": "Plane-wave PAW DFT in VASP 6.6.1 (a patched build, r10), at 0 K and without spin, in a neutral periodic cell, Ti₈O₁₆. It has a cutoff of 600 eV, mostly the GW potentials, a correction for Pulay stress, and 16 k-points, moved a quarter of a step off Γ. The learned potential PET-MAD searched for distortions from 33 shaken starts, and PBEsol relaxed its lowest minimum. As that was polar, PBEsol also relaxed three starts with rutile's vibration at (½, ½, ¼) in place of the polar shift, of which none ended clearly lower. Each functional relaxed the atoms and the lattice itself, and went on downhill wherever a vibration at Γ was unstable, alone or with a strain, whose stiffness was taken from the learned potential. So only distortions with this cell's period were tried. The film is a bulk cell with no surfaces, which can stretch and shear out of its plane. Its strain is counted from the stress-free cell's lattice in the same functional, made tetragonal at its own volume, and is positive in tension. The electrode gives only its lattice, which is relaxed in that functional without spin. The misfit is between the two crystals' lattices, each averaged to its ideal phase's symmetry. Force constants are by central differences: along all 69 directions in PBEsol, and along the soft and polar ones (13 in r²SCAN+rVV10 and 13 in the LDA) in the others, with PBEsol's between the rest. Optical permittivities and Born charges are by perturbation theory, which VASP doesn't have for meta-GGAs. So each permittivity that is labelled r²SCAN+rVV10 has that functional's structure and forces, but PBEsol's optical part and Born charges on that structure. For fields of 1 MV/cm, the atoms are relaxed at fixed strain under the field's forces on their zero-field Born charges, with the symmetry that the field leaves. Gaps are on a finer mesh through Γ. A hybrid's is for the r²SCAN+rVV10 structure, as PBEsol's gap there plus the hybrid's change from it on a coarse mesh. The dielectric-dependent hybrid is PBE0 with its share of exact exchange set to 1 over PBEsol's mean optical permittivity there.", "definitions": "Permittivities are relative and at fixed strain, for one domain with classical ions at 0 K, and have no part from moving walls, hopping defects or carriers. a, b and c are the conventional axes of the ideal rutile structure, as this cell deforms them. Where it shears them, values along a, b and c are along the three perpendicular directions that lie nearest to them. A mean is a third of the trace. A numerical range is for every force constant being 0.1 eV/Å² stiffer or softer, and a permittivity is given as over a value where a direction that carries a dipole is too flat to resolve. The permittivity between two fields is the change in electric displacement over the change in field, each applied to the relaxed cell. An axis's soft mode is the lowest transverse vibration that gives at least a tenth of the ions' permittivity along it, or else the one that gives most. Where several give about a tenth, a slight change in the forces can change which that is. Even with no strain, a film's plane can split equal vibrations, and so their share. A negative frequency is an imaginary one. A polar distortion is one that allows a polarisation which the ions on their ideal sites wouldn't, and may be only a dopant's off-centring. Shifts are from the nearest ideal sites, less the anions' mean shift. Their polarisation has no part from the electrons, and includes that of the atoms that move around a dopant or vacancy, which isn't ferroelectricity. Space groups hold within 0.012 Å, and coordinations are Hoppe's effective ones. A cell's framework is the bonds of the cations on Ti's sites, up to 1.3 times each one's mean length. The cell counts as its phase while it keeps most of the ideal framework's bonds, gains few others, and keeps roughly its shape, so it may be tilted, distorted, or rebuilt around a dopant.", "known_errors": ["Against measurements, where the first method is judged by marks that were set beforehand. In these checks alone, a cell with any polar distortion counts as having a 1/ε of 0, since none of the measured crystals is ferroelectric.", "1/ε of rutile, anatase, SnO₂ and GeO₂ at room temperature, in r²SCAN+rVV10, PBEsol and the LDA: 7 values are off by a mean 27%, 31% and 21%, or with signs −23%, −31% and −19% (mark 20%). That misses.", "1/ε of rutile, titanates and BaZrO₃ under 50 K, in r²SCAN+rVV10, PBEsol and the LDA: 6 values are off by a mean 32%, 49% and 31%, or with signs −27%, −49% and −2.7% (mark 20%). That misses.", "1/ε between undoped oxides or their axes, in r²SCAN+rVV10, PBEsol and the LDA: 20 changes are off by 23%, 24% and 26% of their mean size (mark 50%); the sign is right in 20, 20 and 20 of 20 (mark 80%). That passes. Scored again afterwards, with each polar cell's own permittivity: 20 changes are off by 24%, 26% and 26% of their mean size; the sign is right in 20, 19 and 20 of 20.", "Anatase's soft mode under strain, with no measurement on strained rutile, in r²SCAN+rVV10, PBEsol and the LDA: 3 changes are off by 113%, 121% and 62% of their mean size (mark 50%); the sign is right in 3, 3 and 3 of 3 (mark 100%). That misses.", "SrTiO₃'s permittivity between ±1 MV/cm at room temperature, from a fit that is probably extrapolated, and which of two directions in rutile a field lowers more, in r²SCAN+rVV10, PBEsol and the LDA: 1 value is off by 39%, 54% and 17%, or with signs 39%, 54% and 17% (mark 30%); the sign is right in 1, 1 and 1 of 1 (mark 100%). That misses.", "Undoped oxides' soft modes at room temperature, in r²SCAN+rVV10, PBEsol and the LDA: 11 values are off by a mean 17%, 27% and 15%, or with signs −14%, −27% and −9% (mark 15%). That misses.", "Lattice constants from rutile to RuO₂, IrO₂ and SnO₂, in r²SCAN+rVV10, PBEsol and the LDA: 6 changes are off by 10%, 17% and 16% of their mean size (mark 20%); the sign is right in 6, 6 and 6 of 6 (mark 100%). That passes.", "Undoped oxides' lattice constants at room temperature, in r²SCAN+rVV10, PBEsol and the LDA: 12 values are off by a mean 0.2%, 0.3% and 1.2%, or with signs −0.2%, −0.3% and −1.2% (mark 0.5%). That passes.", "Undoped oxides' optical permittivity, which for the first method is PBEsol's on its structure, in r²SCAN+rVV10, PBEsol and the LDA: 7 values are off by a mean 15%, 16% and 15%, or with signs 15%, 16% and 15% (mark 10%). That misses.", "Undoped oxides' gaps, mostly optical ones, in HSE06, the dielectric-dependent hybrid, r²SCAN+rVV10, PBEsol and the LDA: 18 values are off by a mean 8%, 6%, 29%, 42% and 40%, or with signs −2.6%, 3.0%, −29%, −42% and −40% (mark 10%); 11 changes are off by 38%, 20%, 38%, 48% and 43% of their mean size (mark 50%); the sign is right in 10, 11, 10, 9 and 10 of 11 (mark 80%). That passes.", "Undoped rutile TiO₂ is much too soft here. Its permittivity in r²SCAN+rVV10 is about 270 along a and 440 along c, against a measured 90 and 167 at room temperature, and 115 and 251 at 4 K (Samara and Peercy). So it probably turns polar too readily with strain or dopants. In PBEsol even the stress-free crystal distorts, by its vibration at (½, ½, ¼), which the real one doesn't.", "A ferroelectric cell's permittivity is that of one frozen domain. So a dopant or strain that makes it more polar can lower it here, and yet raise it at room temperature, by bringing the Curie point nearer. No such permittivity has a check against measurements.", "A finer k-mesh moved a soft mode's force constant by up to 0.1 eV/Å² in rutile, anatase and SrTiO₃, which is about 3% of a permittivity of 100, and 30% of one of 1,000. Equivalent axes can differ by as much. Four cases were repeated whole on finer meshes, which moved their gaps by under 1%.", "In the first 63 repeats in Quantum ESPRESSO, with other potentials, PBEsol's 1/ε differed by a median 3%. Soft crystals differed more: KTaO₃'s permittivity was about 330 here and 2,500 there, and BaO's 109 and 75.", "The learned potential slightly favours polar forms. Of the first 135 cells that were searched again from another seed, two ended lower, by 1 and 4 meV per formula unit. "], "doubts": ["Some of these results are doubtful; see the notes after them."], "static_permittivity_normal_to_the_film": {"r²SCAN+rVV10": 172, "PBEsol": 144, "LDA": 159}, "static_permittivity_along_a_b_c": {"r²SCAN+rVV10": [134, 134, 92.8], "PBEsol": [112, 112, 71.8], "LDA": [126, 126, 104]}, "mean_static_permittivity": {"r²SCAN+rVV10": 120, "PBEsol": 98.3, "LDA": 119}, "principal_static_permittivities": {"r²SCAN+rVV10": [92.8, 95.2, 172], "PBEsol": [71.8, 79.6, 144], "LDA": [93.3, 104, 159]}, "optical_permittivity_along_a_b_c": {"PBEsol on the r²SCAN+rVV10 structure": [7.54, 7.54, 7.94], "PBEsol": [7.37, 7.37, 7.7], "LDA": [7.6, 7.6, 8.04]}, "normal to the film": {"static_permittivity's_numerical_range": {"r²SCAN+rVV10": [164, 182], "PBEsol": [137, 150], "LDA": [152, 167]}, "permittivity_between_fields_of_±1_MV_per_cm": {"r²SCAN+rVV10": 176, "PBEsol": 147, "LDA": 162}, "polarisation_gained_in_each_field_uC_per_cm2": {"r²SCAN+rVV10": [15.52, 15.52], "PBEsol": [12.91, 12.91], "LDA": [14.25, 14.25]}, "energy_stored_in_each_field_J_per_cm3": {"r²SCAN+rVV10": [7.73, 7.73], "PBEsol": [6.46, 6.46], "LDA": [7.09, 7.09]}}, "soft_mode_along_a_b_c_per_cm": {"r²SCAN+rVV10": [134, 134, 157], "PBEsol": [141, 141, 171], "LDA": [139, 139, 150]}, "its_share_of_the_ions'_permittivity": {"r²SCAN+rVV10": [0.62, 0.62, 0.17], "PBEsol": [0.61, 0.61, 0.14], "LDA": [0.6, 0.6, 0.2]}, "the_cell's_lowest_and_highest_optical_vibration_per_cm": {"PBEsol": [53, 828]}, "gap_eV": {"r²SCAN+rVV10": 2.41, "PBEsol": 2.09, "LDA": 2.01, "HSE06": 3.59, "dielectric-dependent hybrid": 3.21}, "dielectric-dependent_hybrid's_share_of_exact_exchange": 0.13, "space_group": {"r²SCAN+rVV10": "Cmm2, with a polar distortion", "PBEsol": "Cmm2, with a polar distortion", "LDA": "Cmm2, with a polar distortion"}, "a_b_c_A": {"r²SCAN+rVV10": [4.498, 4.498, 3.106], "PBEsol": [4.506, 4.506, 3.094], "LDA": [4.462, 4.462, 3.077]}, "angles_deg": {"r²SCAN+rVV10": [90.0, 90.0, 89.2], "PBEsol": [90.0, 90.0, 89.0], "LDA": [90.0, 90.0, 89.2]}, "volume_per_formula_unit_A3": {"r²SCAN+rVV10": 31.42, "PBEsol": 31.4, "LDA": 30.64}, "mean_polar_shift_of_Ti_along_a_b_c_A": {"r²SCAN+rVV10": [0.0, 0.0, -0.15], "PBEsol": [0.0, 0.0, -0.172], "LDA": [0.0, 0.0, -0.14]}, "polarisation_of_the_ions'_shifts_by_formal_charges_uC_per_cm2": {"r²SCAN+rVV10": 30.6, "PBEsol": 35.1, "LDA": 29.3}, "as_a_film": {"normal_along_a_b_c": [0.71, 0.71, 0.0], "electrode's_a_c_A": {"r²SCAN+rVV10": [4.466, 3.106], "PBEsol": [4.466, 3.094], "LDA": [4.43, 3.077]}, "strain_of_a_c_that_sets_the_plane_percent": {"r²SCAN+rVV10": [-2.57, 5.26], "PBEsol": [-2.77, 5.25], "LDA": [-2.67, 5.42]}, "mean_stress_in_the_plane_GPa": {"r²SCAN+rVV10": 4.1, "PBEsol": 2.8, "LDA": 4.5}, "energy_over_the_stress-free_cell_meV_per_formula_unit": {"r²SCAN+rVV10": 90.6, "PBEsol": 80.8, "LDA": 95.4}}, "what_explains_them_in_r²SCAN+rVV10": {"by_element": {"Ti": {"mean_bond_A": 1.944, "shortest_bond_A": 1.873, "coordination": 5.5, "largest_shift_A": 0.17, "mean_PBEsol_born_charge_along_a_b_c_e": [6.39, 6.39, 6.74]}, "O": {"largest_shift_A": 0.01, "mean_PBEsol_born_charge_along_a_b_c_e": [-3.19, -3.19, -3.37]}}, "framework's_bonds": {"ideal": 48, "lost": 0, "new": 0}, "valence_edge": {"over_the_mean_potential_at_the_oxygen_cores_eV": 122.78, "elements'_shares": {"O": 1.0}}, "conduction_edge": {"over_the_mean_potential_at_the_oxygen_cores_eV": 125.19, "elements'_shares": {"Ti": 0.95, "O": 0.05}}}, "changes": {"from": "rutile TiO₂, as a (110) film at 0% biaxial strain", "1000 over the static permittivity normal to the film": {"r²SCAN+rVV10": 2.1, "PBEsol": 3.6, "LDA": 1.2, "methods_agree_on_the_sign": "yes"}, "1000 over the mean static permittivity": {"r²SCAN+rVV10": 5.2, "PBEsol": 8.2, "LDA": 4.3, "methods_agree_on_the_sign": "yes"}, "the permittivity between fields of ±1 MV/cm normal to the film": {"r²SCAN+rVV10": -17.0, "PBEsol": -78.0, "LDA": -1.0, "methods_agree_on_the_sign": "too close to tell"}, "the gap, in eV": {"r²SCAN+rVV10": 0.2, "PBEsol": 0.22, "LDA": 0.17, "HSE06": 0.19, "dielectric-dependent hybrid": 0.21, "methods_agree_on_the_sign": "yes"}}, "r²SCAN+rVV10_structure": {"cell_A": [[4.53, 4.53, 0.0], [4.466, -4.466, 0.0], [-4.498, -0.032, -6.212]], "fractional_positions": {"Ti": "0.3848 0.8848 0.7696; 0.1348 0.6348 0.2696; 0.8848 0.3848 0.7696; 0.2563 0.2563 0.5126; 0.6348 0.1348 0.2696; 0.0063 0.0063 0.0126; 0.7563 0.7563 0.5126; 0.5063 0.5063 0.0126", "O": "0.3709 0.1747 0.7417; 0.3709 0.5670 0.7417; 0.0490 0.7461 0.4922; 0.4432 0.7461 0.4922; 0.1209 0.3170 0.2417; 0.1209 0.9247 0.2417; 0.1932 0.4961 0.9922; 0.8709 0.0670 0.7417; 0.8709 0.6747 0.7417; 0.5490 0.2461 0.4922; 0.9432 0.2461 0.4922; 0.6209 0.4247 0.2417; 0.2990 0.9961 0.9922; 0.6932 0.9961 0.9922; 0.6209 0.8170 0.2417; 0.7990 0.4961 0.9922"}}, "notes_on_the_results": {"doubts": ["In r²SCAN+rVV10, PBEsol and the LDA the cell is polar, so its permittivity may be a frozen ferroelectric's, and far from that at room temperature."]}, "run_times": ["a search with the learned potential PET-MAD, 3 runs (12 to 24 atoms): 31 to 91 s each on 16 vCPUs (AMD EPYC, Intel Xeon).", "PBEsol relaxation in VASP, 13 runs (12 to 24 atoms): 199 to 1,239 s each on 16 vCPUs (AMD EPYC, Intel Xeon).", "PBEsol forces on displaced atoms in VASP, 10 runs (24 atoms): 512 to 935 s each on 16 vCPUs (AMD EPYC, Intel Xeon).", "r²SCAN+rVV10 relaxation in VASP, 3 runs (12 to 24 atoms): 988 to 1,492 s each on 16 vCPUs (AMD EPYC).", "PBEsol permittivity and Born charges by perturbation theory in VASP, 3 runs (24 atoms): 1,005 to 1,341 s each on 16 vCPUs (AMD EPYC, Intel Xeon).", "r²SCAN+rVV10 forces on displaced atoms in VASP, 5 runs (24 atoms): 684 to 880 s each on 16 vCPUs (AMD EPYC, Intel Xeon).", "r²SCAN+rVV10 relaxation under constant forces in VASP (24 atoms): 1,517 s on 16 vCPUs (AMD EPYC).", "r²SCAN+rVV10 levels on a fine mesh in VASP (24 atoms): 555 s on 16 vCPUs (AMD EPYC).", "PBEsol relaxation under constant forces in VASP (24 atoms): 312 s on 16 vCPUs (AMD EPYC).", "PBEsol levels on a fine mesh in VASP, 3 runs (24 atoms): 204 to 428 s each on 16 vCPUs (AMD EPYC, Intel Xeon).", "LDA relaxation in VASP, 3 runs (12 to 24 atoms): 348 to 877 s each on 16 vCPUs (AMD EPYC).", "LDA forces on displaced atoms in VASP, 2 runs (24 atoms): 286 to 493 s each on 16 vCPUs (Intel Xeon).", "LDA permittivity and Born charges by perturbation theory in VASP (24 atoms): 1,299 s on 16 vCPUs (AMD EPYC).", "LDA relaxation under constant forces in VASP (24 atoms): 251 s on 16 vCPUs (AMD EPYC).", "LDA levels on a fine mesh in VASP (24 atoms): 252 s on 16 vCPUs (AMD EPYC).", "HSE06 single point in VASP, 2 runs (24 atoms): 667 to 709 s each on 32 vCPUs (AMD EPYC).", "dielectric-dependent hybrid single point in VASP (24 atoms): 593 s on 32 vCPUs (AMD EPYC)."]}